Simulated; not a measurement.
{"formula": "CsK2Sb", "space_group": "Fm-3m", "property": "point defect", "of": {"defect": "Te on Sb's site"}, "method": {"name": "HSE06 supercell at one k-point, with the atoms held where r²SCAN+rVV10 left them after a search in PBEsol, and corrected for its size", "program": "VASP 6.6.1, with our DFT code for the band gap and the permittivities, and pydefect 0.10.1 for the correction"}, "notes": ["Charges from +1 to −1 were calculated, in a supercell of 48 atoms whose images lie 12.1 Å apart. There, at one mean-value k-point, away from Γ, VASP relaxed ten defect structures with PBEsol, and then, with r²SCAN+rVV10, the best at each charge that the defect held. A relaxation stops, often at its first step in the second functional, once it is predicted to gain under 4 meV more in the first or 8 meV in the second, and that gain is counted. One that runs out of steps may have up to 50 meV left. The size correction (after Kumagai and Oba) uses a static permittivity of 13.3.", "Only the nearest neighbours are listed, so longer bonds may be left out.", "A shallow level's depth isn't the hybrid's own, since the model takes its mass and permittivity from the study in r²SCAN.", "The remaining notes are on the crystal's structure and ground state.", "The gap in r²SCAN+rVV10 is typically 20 to 30% too narrow, by our tests.", "With spin–orbit coupling a gap in r²SCAN+rVV10 is usually too narrow, so it needn't be nearer the real one than the gap without."], "caution": "Some of these results are doubtful; see the notes after them.", "values": {"host_band_gap_eV": 1.77, "stable_charges": [1, 0], "further_charges_may_be_stable": true, "transition_levels": [{"charges": "+1/0", "above_valence_band_eV": 1.76, "below_conduction_band_eV": 0.01, "kind": "shallow donor"}]}, "structure": {"cell": {"a": 8.547}, "sites": [["Cs", "4a", 0, 0, 0], ["K", "8c", 0.25, 0.25, 0.25], ["Sb", "4b", 0.5, 0.5, 0.5]], "relaxed_in": "r²SCAN+rVV10", "starting_structure": "a calculated one from the Materials Project"}, "ground_state": {"method": "r²SCAN+rVV10", "program": "our DFT code", "energy_above_hull_meV_per_atom": 0, "magnetic_order": "none"}, "notes_on_the_results": {"notes": ["VASP then ran HSE06 on two of the defect's structures and on the perfect cell, with the atoms held. Those are the states that were stable in r²SCAN or might become so, and the hybrid hasn't tested any other charge. The valence-band top is the perfect cell's highest level, moved by r²SCAN's step from its k-point to the true top, and the gap of 1.8 eV is HSE06's by our DFT code. These values leave out spin–orbit coupling, which narrows the ground state's gap by 0.15 eV.", "As the Fermi level rises through the gap, the defect's charge goes from +1 to 0. (+1/0) is shallow: no deeper state of its electron was found, and a hydrogen-like model with a calculated band mass of 0.19 free-electron masses binds it by roughly 0.015 eV. No negative state was found to be stable in the gap.", "Counting from the valence-band top, the study from r²SCAN+rVV10's energies, in the same gap, has (+1/0) shallow, about 0.015 eV from the conduction-band bottom by a hydrogen-like model.", "At a charge of +1, it has 8 K at 3.74 to 3.77 Å and 6 Cs at 4.31 to 4.36 Å, where Sb had 8 K at 3.70 Å and 6 Cs at 4.27 Å.", "In HSE06 some of the charge is in a band at a charge of 0, so that state is left out.", "At a charge of −1 the extra electrons spread widely from each of the search's usual starting structures that settled in PBEsol, whose conduction band lies too low. So four distorted starting structures were relaxed again at a k-point where that band lies 0.41 eV higher. None gave a settled structure with those electrons localised in the gap. A DX centre isn't ruled out.", "These further numbers aren't settled. A state at a charge of 0 isn't counted, since some of the charge is in a band. If it is counted, then by HSE06's own states, at +1 and 0, (+1/0) lies 0.34 eV inside the conduction band. The energy of so spread an electron depends on the cell. At its one k-point, the perfect crystal's lowest empty level lies 0.60 eV above the conduction-band bottom, and the electron gains up to 0.07 eV by exchange with itself."], "on_the_method": {"known_error": "Twenty donors' levels were 0.13 eV from measured ones on average, but the eight deeper than 0.1 eV were 0.3 off and the worst 1.2."}}, "run_times": {"this_property": ["Our DFT code, r²SCAN single point, 2 runs (4 atoms): 3 s (4×4×4 k-mesh) and 3 s (6×6×6 k-mesh) on 4 vCPUs (AMD EPYC).", "Our DFT code, r²SCAN single point with band energies, 2 runs (4 atoms, 4×4×4 k-mesh): 3 s (bands at 11 k-points) and 4 s (bands at 32 k-points) on 4 vCPUs (AMD EPYC).", "Our DFT code, HSE06 single point with band energies (4 atoms, 4×4×4 k-mesh, bands at 1 k-point): 14 s on 16 vCPUs (AMD EPYC).", "Our DFT code, r²SCAN single point with band energies (4 atoms, 5×5×5 k-mesh, bands at 4 k-points): 5 s on 4 vCPUs (AMD EPYC).", "Our DFT code, r²SCAN DFPT Γ-point phonons, permittivity and Born charges with their ground state (4 atoms, 5×5×5 k-mesh, further k-points of its own for the field's response): 35 s on 4 vCPUs (AMD EPYC).", "pydefect, finite-size charge corrections, 10 runs: 2 to 3 s each on 4 vCPUs, summing to 21 s.", "Its runs, timed or not, include those on the perfect crystal, and the semilocal search for the defect's structures."]}}